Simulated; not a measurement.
{"subject": "Diffusion of one W adatom on Cu(100) under 1.5% of biaxial tension", "series": ["Adatoms on Cu(100) under 1.5% of biaxial tension, in which the adatom changes", "W adatoms on Cu(100), under strain, in which the biaxial strain changes"], "substrate": "The cell has Cu₈₀ and one adatom, in 10.22 × 10.22 Å at 90°, and is 22.6 Å high. It was cut from the fcc crystal (a = 3.561 Å in r²SCAN+rVV10), with close-packed rows along x, and its lowest 32 atoms are held. The clean slab was relaxed in each semilocal method, also from one random shake, which found nothing lower by over 0.02 eV. No other reconstruction was tried, whatever the real face does.", "method": {"r²SCAN+rVV10": "Plane-wave PAW in the DFT code, with a cutoff of 450 eV (the middle of a smooth one), 3 × 3 k-points centred on Γ, Gaussian smearing of 0.15 eV extrapolated to zero, and a dipole correction. Spin is collinear, with a free moment. Each site and saddle is converged to 0.03 eV/Å on DFT's own forces, and each saddle's DFT curvature along its path is negative or nearly zero, unless a doubt says otherwise. Forces had an SCF tolerance of 1e-6 eV an atom, which is looser than the default. Each energy had the default, and the program's search for lower electronic states.", "PBEsol": "Converged in the same way at its own lattice constant (+0.1%), with a cutoff of 420 eV. Its points began at r²SCAN+rVV10's, and it had no search of its own for other sites or paths.", "RPBE": "Converged in the same way at its own lattice constant (+3.2%), with a cutoff of 420 eV. Its points began at r²SCAN+rVV10's, and it had no search of its own for other sites or paths.", "search": "The learned potential PET-MAD-S v1.6.0 and then PET-OMat-S v1.0.0, corrected to this case's 22 r²SCAN+rVV10 points, proposed the structures. From 5 unlike places it found 1 site and traced 1 path between sites, and 2 exchanges with one surface atom, of which DFT followed the lowest if it came within about 0.6 eV of the hops. Every energy here is DFT's, but which sites a saddle joins, and the stability of each point in other directions, rest on that corrected potential.", "left_out": "The energies have no zero-point or thermal part, and no spin–orbit coupling. The cell is neutral, and the surface has no defects but those named."}, "known_errors": ["No measurement on a strained, capped, alloyed or partly covered metal was compared. Against 87 measured barriers on flat faces, mostly of metals, r²SCAN+rVV10's median error is 26% (0.08 eV), more often too high than too low, which misses our mark of 20%. Between cases that share an adatom or a substrate and differ by over 0.1 eV, it has the right order in 169 of 186 pairs, with a mean error of 47% of the mean difference. The measurements have errors too, and those of different laboratories sometimes differ severalfold. On the 67 that all three have, the median errors are 25% in r²SCAN+rVV10, 26% in PBEsol and 19% in RPBE.", "Against 26 measured adsorption energies of metal atoms, nearly all on metals, r²SCAN+rVV10's median error is 26% (0.53 eV; always guessing the measured median gives 15%), and it binds too strongly in 21. That misses our mark of 10%.", "A harder search from other starts, begun on another potential, was made for 24 random cases of this sort. It changed none of 31 barriers by over 0.03 eV, and 2 more had a value in only one of the searches. Rearranged structures are only met by chance, and it met one over 0.1 eV below the usual search's lowest in 1 of those cases. In one its lowest site was 1.6 eV (20%) higher.", "In 15 random cases on flat metals, two more layers with a finer k-mesh and more vacuum changed barriers by a mean of 0.01 eV (2% of their mean size) and at most 0.03 eV, and adsorption energies by a mean of 0.04 eV (1% or less of their mean size) and at most 0.14 eV. In 1 case the larger cell gave no barrier. In one more the two cells' lowest sites were unlike structures, 2.8 eV apart.", "In 11 random cases on flat metals, a wider cell changed barriers by a mean of 0.01 eV (3% of their mean size) and at most 0.07 eV, and adsorption energies by a mean of 0.04 eV (1% of their mean size) and at most 0.11 eV. In one more the two cells' lowest sites were unlike structures, 1.1 eV apart."], "meanings": "An adsorption energy is from the clean slab and the free atom, and is negative where the atom binds. A barrier for hopping is the highest saddle on the lowest route that was found from the adatom's lowest site to a copy of it, less that site's energy. A structure counts as rearranged, and not as a site, if an atom of the slab has left its place, or if the adatom lies over 2 Å below where it would touch the slab from above (by covalent radii). In an exchange the adatom takes a surface atom's place, and that atom becomes the adatom. Its barrier also counts from the lowest site.", "energies_eV": {"barrier for hopping, in the easiest direction": {"r²SCAN+rVV10": 0.702, "PBEsol": 0.879, "RPBE": 0.693}, "barrier for exchange with a surface atom": {"r²SCAN+rVV10": 0.505, "PBEsol": 0.334, "RPBE": 0.327}, "adsorption energy": {"r²SCAN+rVV10": -3.565, "PBEsol": -4.22, "RPBE": -3.015}, "energy after an exchange, from the adatom's lowest site": {"r²SCAN+rVV10": -1.329}}, "agreement_between_methods": ["The barrier for hopping spans 0.186 eV among these 3 methods, or 25% of their mean size.", "The adsorption energy spans 1.205 eV among these 3 methods, or 33% of their mean size.", "Of the easiest hop and exchange, exchange is lower in r²SCAN+rVV10, PBEsol and RPBE.", "They agree on the sign of each energy that more than one of them gives."], "rates_per_second": {"about": "At 25, 100, 250 and 400 °C, for crossing one copy of that saddle from the site that its barrier counts from, by transition-state theory with no tunnelling or recrossing. Every method takes r²SCAN+rVV10's prefactors, which treat the adatom alone, on a held slab, as a quantum harmonic oscillator. The prefactors haven't been checked against measurements, and an error of 0.1 eV in a barrier changes a rate 49-fold at 25 °C and 5.6-fold at 400 °C.", "hopping, in the easiest direction": {"prefactor": "2.5e12, 2.5e12, 2.5e12, 2.5e12 (from vibrations of 2.5, 2.5 and 3.0 THz at the site, and 2.4 and 3.3 THz across the saddle)", "r²SCAN+rVV10": "3.4e0, 8.1e2, 4.2e5, 1.4e7", "PBEsol": "3.4e-3, 3.3e0, 8.4e3, 6.4e5", "RPBE": "4.8e0, 1.1e3, 5.2e5, 1.6e7", "fastest_over_slowest": "1.4e3, 3.3e2, 62, 25"}, "exchange with a surface atom": {"prefactor": "2.5e12, 2.5e12, 2.5e12, 2.5e12 (assumed to be that for hopping in the easiest direction, so these rates may be tenfold off or more)", "r²SCAN+rVV10": "7.2e3, 3.7e5, 3.4e7, 4.1e8", "PBEsol": "5.6e6, 7.6e7, 1.5e9, 7.7e9", "RPBE": "7.3e6, 9.4e7, 1.7e9, 8.7e9", "fastest_over_slowest": "1.0e3, 2.5e2, 52, 22"}}, "routes_in_r²SCAN+rVV10": {"barrier for hopping, in the easiest direction": "Routes of this height span the whole plane. On the corrected potential one of them has 1 move, of 2.6 Å, and advances by (0.0, 2.6) Å.", "barrier for exchange with a surface atom": "On the corrected potential the Cu atom that is pushed out ends 3.8 Å from where the adatom was."}, "sites_and_saddles_in_r²SCAN+rVV10": {"lowest site": {"place": "a fourfold hollow", "nearest_neighbours_A": "4 Cu at 2.49", "height_over_the_clean_slab's_outermost_atom_A": 1.67, "most_displaced_atom_of_the_slab": "Cu, by 0.08 Å", "adatom's_Bader_charge_e": 0.25, "adatom's_Hirshfeld_moment_muB": 3.24, "cell's_moment_muB": 3.75, "change_in_the_work_function_eV": -0.3, "atoms_around_the_adatom_A": "W 0.00 0.00 0.00; Cu 1.33 -1.33 -1.64; Cu 1.33 1.33 -1.64; Cu -1.33 -1.33 -1.64; Cu -1.33 1.33 -1.64; Cu 0.00 0.00 -3.34"}, "saddle of the hop": {"energy_over_the_lowest_site_eV": 0.702, "place": "a bridge", "nearest_neighbours_A": "2 Cu at 2.40", "height_over_the_clean_slab's_outermost_atom_A": 1.84, "most_displaced_atom_of_the_slab": "Cu, by 0.17 Å", "adatom's_Bader_charge_e": 0.23, "adatom's_Hirshfeld_moment_muB": 3.82, "cell's_moment_muB": 4.17, "change_in_the_work_function_eV": -0.33, "adatom's_rough_share_of_the_motion_along_the_path": 0.92, "atoms_around_the_adatom_A": "W 0.00 0.00 0.00; Cu -1.41 0.00 -1.95; Cu 1.41 0.00 -1.95; Cu -1.27 2.48 -1.76; Cu -1.27 -2.48 -1.76; Cu 1.27 -2.48 -1.76; Cu 1.27 2.48 -1.76; Cu 0.00 1.29 -3.56; Cu 0.00 -1.29 -3.56"}, "saddle of the exchange": {"energy_over_the_lowest_site_eV": 0.505, "nearest_neighbours_A": "3 Cu at 2.38, 1 Cu at 2.54, 1 Cu at 2.71", "height_over_the_clean_slab's_outermost_atom_A": 1.09, "most_displaced_atom_of_the_slab": "Cu, by 1.19 Å, with its neighbours 2 Cu at 2.27, 1 W at 2.38, 1 Cu at 2.42 Å", "adatom's_Bader_charge_e": 0.38, "adatom's_Hirshfeld_moment_muB": 2.33, "cell's_moment_muB": 2.91, "change_in_the_work_function_eV": -0.02, "adatom's_rough_share_of_the_motion_along_the_path": 0.35, "atoms_around_the_adatom_A": "W 0.00 0.00 0.00; Cu 1.84 -1.04 -1.10; Cu -1.04 1.84 -1.10; Cu -1.65 -1.65 -0.49; Cu 1.64 1.64 -1.04; Cu 0.33 0.33 -2.67; Cu 0.32 -2.19 -2.69; Cu -2.19 0.32 -2.69; Cu -3.69 -0.82 -1.06; Cu -0.82 -3.69 -1.06; Cu 1.68 -3.52 -1.09; Cu -3.52 1.68 -1.09; Cu 2.90 0.37 -2.81; Cu 0.37 2.90 -2.81; Cu -2.21 -2.21 -2.78"}, "end of the exchange": {"energy_over_the_lowest_site_eV": -1.329, "nearest_neighbours_A": "1 Cu at 2.46, 4 Cu at 2.57, 1 Cu at 2.58, 1 Cu at 2.59, 2 Cu at 2.62", "height_over_the_clean_slab's_outermost_atom_A": 0.13, "most_displaced_atom_of_the_slab": "Cu, by 2.53 Å, with its neighbours 1 Cu at 2.41, 2 Cu at 2.44, 1 W at 2.46 Å", "place": "in the place of the atom that it pushed out", "adatom's_Bader_charge_e": 0.52, "adatom's_Hirshfeld_moment_muB": 1.42, "cell's_moment_muB": 2.1, "change_in_the_work_function_eV": -0.07, "atoms_around_the_adatom_A": "W 0.00 0.00 0.00; Cu -1.36 -1.35 1.54; Cu 2.57 -0.02 -0.13; Cu -0.02 2.57 -0.13; Cu 1.26 -1.31 -1.83; Cu -1.31 1.26 -1.83; Cu 1.27 1.27 -1.85; Cu -1.29 -1.29 -1.83; Cu -2.62 -0.01 -0.06; Cu -0.01 -2.62 -0.06; Cu 2.51 2.51 -0.12; Cu -0.02 -0.02 -3.57; Cu 2.52 -2.56 -0.11; Cu -2.55 2.52 -0.11; Cu -2.60 -2.60 -0.11"}}, "clean_surface": {"work_function_eV": {"r²SCAN+rVV10": 4.57, "PBEsol": 4.61, "RPBE": 4.29}, "top_layer's_d_band_centre_from_the_Fermi_level_eV": {"r²SCAN+rVV10": {"Cu": -2.47}}}, "free_atom": {"moment_muB": {"r²SCAN+rVV10": 6.0, "PBEsol": 6.0, "RPBE": 6.0}, "note": "Each is that method's lowest state, while the real atom has 4 unpaired electrons (by ASE's table)."}, "notes_on_the_results": {"doubts": ["The methods give the adatom unlike spins at its lowest site, with 3.2 μB in r²SCAN+rVV10, 1.6 μB in PBEsol and 3.0 μB in RPBE."]}, "run_times": ["r²SCAN+rVV10 relaxation of a bulk metal in the DFT code (1 atoms): 8 s on 8 vCPUs (AMD EPYC).", "r²SCAN+rVV10 relaxation of a clean slab (80 atoms): 384 s on 16 vCPUs (AMD EPYC).", "search for sites and paths on the learned potential PET-MAD-S v1.6.0 (81 atoms): 191 s on 8 vCPUs (AMD EPYC).", "r²SCAN+rVV10 single points that steer the search in the DFT code, 4 runs (81 atoms): 104 to 416 s each on 16 vCPUs (AMD EPYC, Intel Xeon).", "search for sites and paths on the learned potential PET-OMat-S v1.0.0, corrected to the DFT points so far, 3 runs (81 atoms): 124 to 213 s each on 8 vCPUs (AMD EPYC, Intel Xeon).", "r²SCAN+rVV10 points that settle a minimum, and its search for lower states, in the DFT code, 2 runs (81 atoms): 519 to 813 s each on 16 vCPUs (AMD EPYC).", "r²SCAN+rVV10 points that settle a saddle, and its search for lower states, in the DFT code, 2 runs (81 atoms): 688 to 1,386 s each on 16 vCPUs (Intel Xeon, Intel Xeon Platinum 8375C).", "r²SCAN+rVV10 single point of a clean slab, with the search for lower states, in the DFT code (80 atoms): 401 s on 16 vCPUs (AMD EPYC).", "r²SCAN+rVV10 states of a free atom in the DFT code (1 atoms): 31 s on 8 vCPUs (AMD EPYC).", "r²SCAN+rVV10 single points for the adatom's vibrations in the DFT code, 2 runs (81 atoms): 585 to 921 s each on 16 vCPUs (AMD EPYC, Intel Xeon 6975P-C).", "PBEsol relaxation of a bulk metal in the DFT code (1 atoms): 7 s on 8 vCPUs (AMD EPYC).", "PBEsol relaxation of a clean slab, 2 runs (80 atoms): 16 to 204 s each on 16 vCPUs (AMD EPYC).", "PBEsol single point of a clean slab, with the search for lower states, in the DFT code (80 atoms): 272 s on 16 vCPUs (AMD EPYC).", "PBEsol states of a free atom in the DFT code (1 atoms): 13 s on 8 vCPUs (AMD EPYC).", "PBEsol points that settle a minimum, and its search for lower states, in the DFT code (81 atoms): 987 s on 16 vCPUs (Intel Xeon).", "PBEsol points that settle a saddle, and its search for lower states, in the DFT code, 2 runs (81 atoms): 740 to 815 s each on 16 vCPUs (Intel Xeon).", "RPBE relaxation of a bulk metal in the DFT code (1 atoms): 6 s on 8 vCPUs (AMD EPYC).", "RPBE relaxation of a clean slab, 2 runs (80 atoms): 18 to 228 s each on 16 vCPUs (AMD EPYC).", "RPBE single point of a clean slab, with the search for lower states, in the DFT code (80 atoms): 239 s on 16 vCPUs (AMD EPYC).", "RPBE states of a free atom in the DFT code (1 atoms): 13 s on 8 vCPUs (AMD EPYC).", "RPBE points that settle a minimum, and its search for lower states, in the DFT code (81 atoms): 715 s on 16 vCPUs (Intel Xeon).", "RPBE points that settle a saddle, and its search for lower states, in the DFT code, 2 runs (81 atoms): 708 to 993 s each on 16 vCPUs (Intel Xeon)."]}